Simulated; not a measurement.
{"formula": "Sc3Pt2Ga4", "space_group": "C2/m", "property": "Bader charges", "method": {"name": "r²SCAN, with Bader's analysis of the density", "program": "our DFT code", "known_error": "In our tests on over 100 crystals, our DFT code's and VASP's mean charges of an element differed by 0.01 e in the median, and by about 0.3 e at most, in perchlorates, where our DFT code's match a calculation with all the electrons."}, "notes": ["Sites are numbered by element in the order of the structure's list, and are given only where an element's atoms differ by 0.05 e or more.", "A Bader charge is not an oxidation state: in a salt it's usually smaller, and in an alloy it also counts how the atoms share the space.", "Our own script averages the atoms' charges, and gives any maximum of the density on a bond between two like atoms of a non-metal or metalloid to those atoms.", "Electrons between the atoms, as in an electride, count as an atom's unless the density has a maximum there.", "The values leave out spin–orbit coupling."], "structure": {"cell": {"a": 9.726, "b": 4.364, "c": 8.248, "beta": 117.67}, "sites": [["Sc", "2a", 0, 0, 0], ["Sc", "4i", 0.3375, 0, 0.3286], ["Pt", "4i", 0.3897, 0, 0.7249], ["Ga", "4i", 0.0914, 0, 0.4235], ["Ga", "4i", 0.3124, 0, 0.9792]], "relaxed_in": "r²SCAN", "starting_structure": "a calculated one from the Open Quantum Materials Database"}, "values": {"mean_charges_e": {"Sc": 1.58, "Pt": -1.84, "Ga": -0.26}, "charges_of_unlike_sites_e": {"Ga1": -0.13, "Ga2": -0.39}, "mean_basin_volumes_Å3": {"Sc": 11.0, "Pt": 25.5, "Ga": 17.7}}, "ground_state": {"method": "r²SCAN", "program": "our DFT code", "energy_above_hull_meV_per_atom": 17, "magnetic_order": "none"}, "run_times": {"this_property": ["Our DFT code, r²SCAN single point with Bader charges (9 atoms, 576 k-points): 17 s on 16 vCPUs (AMD EPYC)."]}}